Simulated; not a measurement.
{"formula": "CaAg3Fe4O12", "space_group": "Im-3", "property": "relaxed structure and formation energy", "method": {"name": "r²SCAN+U (U = 2.5 eV on Fe)", "program": "dft", "known_error": "On oxides and halides with a U in our tests, it missed measured formation enthalpies by 0.03 eV per atom and volumes by 1% on average. Its competing phases and elements may have used any of our builds. Put on one zero, their energies agreed within 0.13 meV per atom in nine of ten, but about one magnetic run in fifty ended in another state."}, "notes": ["A learned potential took the relaxation's first steps, and DFT finished it. No distortion of lower symmetry was looked for, except any that an order of spins or orbitals brings, so the crystal may be unstable against one.", "The hull is built from a list of measured and predicted phases of these elements, in the same method. Most of those were relaxed by a learned potential and then loosely by DFT, which in a few left the potential's cell as it was.", "The energies of the metals with a U, and of O₂, F₂ and Cl₂, each have a shift that is fitted to measured formation enthalpies.", "The states at the Fermi level are averaged over about 0.1 eV.", "The formation energy is relative to fcc Ag, fcc Ca, Fe's fitted energy and O₂'s fitted energy.", "Our list of phases has no other structure of this formula, so none was compared.", "r²SCAN+U can choose the wrong magnetic order, or give one to a crystal that really has none."], "caution": "Some of these results are doubtful; see the notes after them.", "values": {"formation_energy_eV_per_atom": -1.266, "energy_above_hull_meV_per_atom": 28, "band_gap_eV": 0.0, "states_at_fermi_level_per_eV_per_atom": 0.21, "unenhanced_sommerfeld_coefficient_mJ_per_K2_per_mol_of_atoms": 0.49, "density_g_per_cm3": 6.06, "volume_Å3_per_atom": 10.68, "magnetic_order": "antiferromagnetic", "kind_of_order_is_decided_in_this_method": true, "net_moment_μB_per_formula_unit": 0.0, "dimensions_of_bonding": 3, "is_polar": false, "nearest_neighbours_Å": {"Fe–O": 1.99, "Ag–O": 2.02, "Ca–O": 2.63}, "neighbours": {"Ag": "8 O (4 at 2.02 and 4 at 2.85 Å) [AgO₄ square, angles 83 to 97°; 4 more O at 3.31 Å]", "Ca": "12 O at 2.63 Å [CaO₁₂ icosahedron]", "Fe": "6 O at 1.99 Å [FeO₆ octahedron]", "O": "2 Fe at 1.99 Å, 2 Ag at 2.02 and 2.85 Å and 1 Ca at 2.63 Å"}, "shortest_distances_of_other_pairs_Å": {"Ag–Fe": 3.26, "Ca–Fe": 3.26, "Ag–Ag": 3.77, "Ag–Ca": 3.77, "Fe–Fe": 3.77}, "lowest_mixture_of_other_formulas": [{"formula": "Fe2O3", "space_group": "R-3c", "share_of_atoms": 0.5, "formation_energy_eV_per_atom": -1.703, "structure_is_from": "the Materials Project"}, {"formula": "CaAg2O4", "space_group": "I4_1/a", "share_of_atoms": 0.35, "formation_energy_eV_per_atom": -1.197, "structure_is_from": "the Materials Project"}, {"formula": "AgO", "space_group": "P2_1/c", "share_of_atoms": 0.1, "formation_energy_eV_per_atom": -0.23, "structure_is_from": "the Materials Project"}, {"formula": "O2", "share_of_atoms": 0.05}], "energy_above_that_mixture_meV_per_atom": 28}, "structure": {"cell": {"a": 7.531}, "sites": [["Ag", "6b", 0, 0.5, 0.5], ["Ca", "2a", 0, 0, 0], ["Fe", "8c", 0.25, 0.25, 0.25], ["O", "24g", 0, 0.1781, 0.3]], "relaxed_in": "r²SCAN+U (U = 2.5 eV on Fe)", "before_relaxation": {"source": "a calculated one from the Open Quantum Materials Database", "space_group": "Im-3", "cell": {"a": 7.528}, "sites": [["Ag", "6b", 0, 0.5, 0.5], ["Ca", "2a", 0, 0, 0], ["Fe", "8c", 0.25, 0.25, 0.25], ["O", "24g", 0, 0.1796, 0.298]]}}, "notes_on_the_results": {"notes": ["Through its 8 O, Ag shares edges with 4 Ag, 2 Ca and 8 Fe, and corners with 4 Ca. Through its 12 O, Ca shares faces with 8 Fe, edges with 6 Ag, and corners with 12 Ag. Through its 6 O, Fe shares faces with 2 Ca, edges with 6 Ag, and corners with 6 Fe (Fe–O–Fe 141°).", "The relaxed crystal is itself among the listed phases, one from OQMD.", "In its magnetic order, a distortion strains the crystal by up to 0.6%, which is averaged out in the structure that is given.", "Occupations of the d shells' natural orbitals, out of 1 for each spin, with U = 2.5 eV on Fe: Fe, majority 1.00, 0.99 × 2, 0.98, 0.93 and minority 0.29, 0.27, 0.12, 0.09 × 2.", "The electrons with a U may settle in several states, and this is the lowest that a search found in this cell.", "Its Fermi level lies about 0.4 eV below a gap of about 0.5 eV, with 1 hole between them for every 20 atoms.", "The crystal comes out as a metal with its U, which suits insulators: a U favours moments, and an order of charges or orbitals that would open a gap can be missed."]}, "run_times": {"relaxation_and_ground_state": ["The learned potential PET-OMat, first guess at the structure, which DFT may not use (20 atoms): 11 s on 4 vCPUs (AMD EPYC).", "r²SCAN+U single point, 9 runs (20 atoms): from 12 s (5×5×5 k-mesh, light settings) to 31 s (6×6×6 k-mesh, spin-polarised, light settings) on 4 vCPUs (Intel Xeon), summing to 3.2 min.", "r²SCAN+U single point, 10 runs (spin-polarised): from 10 s (20 atoms, 5×5×5 k-mesh, light settings) to 74 s (40 atoms, 108 k-points, light settings) on 16 vCPUs, summing to 5.9 min.", "r²SCAN+U search for the lowest filling of the orbitals, 2 runs (20 atoms, spin-polarised, light settings): 25 s (16 k-points) and 54 s (3×3×3 k-mesh) on 4 vCPUs (Intel Xeon).", "r²SCAN+U relaxation, 2 runs (20 atoms, 6×6×6 k-mesh, spin-polarised, 5 steps): 29 to 49 s each on 16 vCPUs (Intel Xeon).", "r²SCAN+U single point with band energies (20 atoms, 500 k-points, bands at 282 k-points, spin-polarised): 2.0 min on 16 vCPUs (Intel Xeon).", "Together these used 2.8 vCPU-hours."]}}